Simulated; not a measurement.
{"formula": "RbCaMnI5", "space_group": "C2/c", "property": "Bader charges", "method": {"name": "r²SCAN+U+rVV10 (U = 1.7 eV on Mn), with Bader's analysis of the density", "program": "our DFT code", "known_error": "In our tests on over 100 crystals, our DFT code's and VASP's mean charges of an element differed by 0.01 e in the median, and by about 0.3 e at most, in perchlorates, where our DFT code's match a calculation with all the electrons."}, "notes": ["Sites are numbered by element in the order of the structure's list, and are given only where an element's atoms differ by 0.05 e or more.", "A Bader charge is not an oxidation state: in a salt it's usually smaller, and in an alloy it also counts how the atoms share the space.", "Our own script averages the atoms' charges, and gives any maximum of the density on a bond between two like atoms of a non-metal or metalloid to those atoms.", "The values leave out spin–orbit coupling.", "The remaining notes are on the crystal's structure and ground state.", "In our tests on five chlorides and bromides, the gap in r²SCAN with a U was up to 1.5 eV too narrow.", "With spin–orbit coupling a gap in r²SCAN+U+rVV10 is usually too narrow, so it needn't be nearer the real one than the gap without.", "r²SCAN+U+rVV10 can choose the wrong magnetic order, or give one to a crystal that really has none."], "caution": "The crystal's structure or ground state is in some doubt; see the notes after the results.", "structure": {"cell": {"a": 10.158, "b": 13.486, "c": 10.994, "beta": 112.45}, "sites": [["Rb", "4e", 0, 0.3555, 0.25], ["Ca", "4a", 0, 0, 0], ["Mn", "4e", 0, 0.6831, 0.25], ["I", "4e", 0, 0.0898, 0.25], ["I", "8f", 0.1279, 0.2083, 0.619], ["I", "8f", 0.1833, 0.4292, 0.9513]], "relaxed_in": "r²SCAN+U+rVV10 (U = 1.7 eV on Mn)", "starting_structure": "a calculated one from the Alexandria database"}, "values": {"mean_charges_e": {"Rb": 0.85, "Ca": 1.53, "Mn": 1.18, "I": -0.71}, "charges_of_unlike_sites_e": {"I1": -0.76, "I2": -0.7, "I3": -0.7}, "mean_basin_volumes_Å3": {"Rb": 31.3, "Ca": 14.7, "Mn": 16.6, "I": 55.9}}, "ground_state": {"method": "r²SCAN+U+rVV10", "program": "our DFT code", "energy_above_hull_meV_per_atom": 57, "magnetic_order": "antiferromagnetic", "kind_of_order_is_decided_in_this_method": false}, "notes_on_the_results": {"notes": ["The remaining notes are on the crystal's structure and ground state.", "The magnetic order is undecided, since the lowest states are too close to rank with confidence.", "The gap depends on the order: in r²SCAN+U+rVV10 and on the same k-points, another state, with a net moment of 5.0 μB per formula unit, has a gap that is 0.18 eV narrower.", "The ground state's band edges weren't searched for again with spin–orbit coupling, so its gap with that may be too wide."]}, "run_times": {"this_property": ["Our DFT code, r²SCAN+U+rVV10 single point with Bader charges (32 atoms, 48 k-points, spin-polarised): 4.5 min on 16 vCPUs (Intel Xeon)."]}}